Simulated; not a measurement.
{"formula": "MnFeCo6", "space_group": "Amm2", "property": "surface energy and work function", "of": {"face": "(1 0 0)", "terminations": ["FeCo3, with MnCo3 at 2.00 Å beneath it as cut", "MnCo3, with FeCo3 at 2.00 Å beneath it as cut"]}, "method": {"name": "r²SCAN on a slab", "program": "dft", "known_error": "In our r²SCAN tests on four faces of Fe and Ni, work functions were 0.25 to 1.0 eV too low, and Fe's mean surface energy matched measurement; other magnets' are untested."}, "notes": ["The slab was started in the crystal's magnetic order, and no other was tried at the face.", "The surface stress is rough: in our test on one face of a metal, it went from 0.8 to 1.9 N/m with the mesh and the thickness.", "The moments are sizes, for each element's outermost atoms, however deep those lie. Each is within a sphere whose radius is about 0.4 of its atom's shortest bond, so a change in that bond at the face changes the value by that alone.", "The cut breaks 39.7 Co–Co (2.43 to 2.84 Å), 13.2 Fe–Co (2.45 to 2.85 Å), 13.2 Mn–Co (2.48 to 2.82 Å) and 4.4 Mn–Fe (2.82 Å) bonds per nm², for the two new faces together.", "The slab's two sides differ, so its energy and stress are their means, and any pair of numbers is in the order of the terminations.", "The slab is bare and stoichiometric. A learned potential (PET-OMat) chose its cut and starting positions, from which r²SCAN relaxed it, with its middle held. A reconstruction may have been missed, and no other thickness was tried.", "The remaining notes are on the crystal's structure and ground state.", "r²SCAN puts the magnetic metals Cr, Fe and Co too low in energy beside many of their compounds, so one that has been made can seem unstable, most of all where that element is among its competing phases.", "r²SCAN can give a metal moments that are too large, or that the real one lacks, and can choose the wrong order."], "values": {"mean_surface_energy_J_per_m2": 2.44, "work_function_eV": [4.85, 4.74], "mean_tensile_surface_stress_averaged_over_directions_N_per_m": 2.0, "outer_atoms_move_out_from_slab_middle_A": [{"Fe": -0.04, "Co": -0.04}, {"Mn": 0.14, "Co": -0.09}], "moment_within_spheres_of_topmost_atoms_μB": [{"Fe": 3.12, "Co": 2.04, "Mn": 3.35}, {"Fe": 2.99, "Co": 2.0, "Mn": 3.72}], "their_moment_within_spheres_in_the_crystal_μB": [{"Fe": 3.0, "Co": 2.02, "Mn": 3.37}, {"Fe": 3.0, "Co": 2.03, "Mn": 3.37}]}, "structure": {"cell": {"a": 4.004, "b": 5.676, "c": 7.995}, "sites": [["Mn", "2a", 0, 0, 0], ["Fe", "2b", 0.5, 0, 0.2492], ["Co", "2a", 0, 0, 0.5029], ["Co", "2b", 0.5, 0, 0.7514], ["Co", "4d", 0, 0.2493, 0.25], ["Co", "4e", 0.5, 0.2436, 0.5016]], "relaxed_in": "r²SCAN", "starting_structure": "a calculated one from the Alexandria database", "slab": {"atoms": 24, "thickness_A": 12.0, "surface_cell": {"a": 4.9, "b": 4.9, "gamma": 109.3}}}, "ground_state": {"method": "r²SCAN", "program": "dft", "energy_above_hull_meV_per_atom": 10, "magnetic_order": "ferromagnetic"}, "run_times": {"this_property": ["The learned potential PET-OMat, first guess at the structure, which DFT may not use (8 atoms): 9 s on 4 vCPUs (AMD EPYC).", "The learned potential PET-OMat, screening and relaxations of candidate slabs, 4 runs (at most 96 atoms): from 21 s (1 face) to 2.4 min (12 faces) on 16 vCPUs (AMD EPYC), summing to 4.5 min.", "r²SCAN relaxation in a fixed cell (24 atoms, 64 k-points, spin-polarised, cell with vacuum, 5 steps): 7 s on one H100 GPU.", "r²SCAN relaxation in a fixed cell (24 atoms, 72 k-points, spin-polarised, cell with vacuum, 5 steps): 1.7 min on 16 vCPUs (Intel Xeon 6975P-C).", "r²SCAN relaxation in a fixed cell (24 atoms, 63 k-points, spin-polarised, cell with vacuum, 5 steps): 5.8 min on 4 vCPUs (Intel Xeon Platinum 8259CL).", "r²SCAN single point, 4 runs (spin-polarised): from 5 s (24 atoms, 140 k-points, cell with vacuum) to 10 s (24 atoms, 168 k-points, cell with vacuum) on one H100 GPU, summing to 29 s.", "r²SCAN single point, 2 runs (8 atoms, spin-polarised): 2.5 min (2,448 k-points) and 4.4 min (2,380 k-points) on 4 vCPUs (Intel Xeon 6975P-C).", "r²SCAN relaxation in a fixed cell, 2 runs (spin-polarised, cell with vacuum, 5 steps): 93 s (24 atoms, 63 k-points) and 5.2 min (48 atoms, 40 k-points) on 16 vCPUs (AMD EPYC).", "r²SCAN single point, 3 runs (spin-polarised): from 93 s (24 atoms, 140 k-points, cell with vacuum) to 4.6 min (48 atoms, 84 k-points, cell with vacuum) on 16 vCPUs (AMD EPYC), summing to 8.1 min.", "Together these used 6.5 vCPU-hours and 36 s of an H100.", "These runs were for 5 cuts of its faces together."]}}